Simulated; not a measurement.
{"formula": "Pd2In", "space_group": "Pnma", "property": "vacancy", "of": {"defect": "In vacancy", "charge": 0}, "method": {"name": "r²SCAN supercell, relaxed in a fixed cell", "program": "dft", "known_error": "In 25 pure metals the vacancy's energy was 0.3 eV from the measured one on average and up to 1.1 eV off; no alloy or metallic compound was checked, and of magnetic compounds only two oxides, whose O vacancies were 0.3 and 0.9 eV too high."}, "notes": ["It is in a supercell of 48 atoms that repeats every 10.0 Å.", "In the compound the chemical potential of In is at most its element's, and wherever it is lower, the vacancy costs less by as much."], "structure": {"cell": {"a": 5.654, "b": 4.234, "c": 8.278}, "sites": [["Pd", "4c", 0.0677, 0.25, 0.2301], ["Pd", "4c", 0.1578, 0.25, 0.572], ["In", "4c", 0.1772, 0.25, 0.9]], "relaxed_in": "r²SCAN", "starting_structure": "a calculated one from the Materials Project"}, "values": {"formation_energy_with_its_atom_put_in_its_element_eV": 2.62, "the_same_with_no_atom_moved_eV": 2.83, "element_as": "tetragonal In (space group I4/mmm)", "change_of_net_moment_muB": 0.0}, "ground_state": {"method": "r²SCAN", "program": "dft", "energy_above_hull_meV_per_atom": 0, "magnetic_order": "none"}, "notes_on_the_results": {"notes": ["Relaxing moves the nearest atoms: 10 Pd by between 0.22 Å inwards and 0.04 Å outwards.", "A learned potential (PET-OMat) gave DFT its first guess, and found no other low minimum by pushing the atoms around this vacancy."]}, "run_times": {"this_property": ["The learned potential PET-OMat, relaxations of a supercell with a vacancy (47 atoms, 1 defect position): 24 s on 16 vCPUs (AMD EPYC).", "r²SCAN relaxation in a fixed cell, 2 runs (3×3×3 k-mesh): 47 s (48 atoms, 4 steps) and 48 s (47 atoms, 3 steps) on 16 vCPUs (AMD EPYC).", "r²SCAN single point, 5 runs: from 17 s (12 atoms, 768 k-points) to 4.0 min (47 atoms, 192 k-points) on 16 vCPUs (AMD EPYC), summing to 8.0 min.", "r²SCAN single point (12 atoms, 108 k-points): 13 s on 4 vCPUs (AMD EPYC).", "Together these used 2.7 vCPU-hours.", "Its runs, timed or not, include those on the perfect crystal, but not any shared ones behind its element's energy."]}}